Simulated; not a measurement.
{"material": "amorphous SiO₂/largely crystalline HfO₂ with an oxide layer of 50% Al and 50% Tm", "family": "dipole layers between amorphous silica and largely crystalline hafnia", "design": {"dopant": "Tm", "codopant": "Al", "share": 50}, "added_cations_1e14_per_cm2": {"Al": 3.63, "Tm": 3.63}, "method": "Learned potentials made this structure. NEP89 quenched the two films, and PET-MAD relaxed them, and then, with every mass set to 25 u, melted the middle of the stack at 5000 K, held it at 3200 K for 4.5 ps, cooled it to 1400 K in 9 ps and then to 100 K, and relaxed it. r²SCAN in our DFT code at 500 eV (PAW, Γ point, dipole correction) then relaxed it for up to 12 steps, towards 0.12 eV/Å. Atoms tagged 0 stayed where the potentials put them, and those tagged 2 moved as one body. The undoped stacks' and crystalline oxides' values were calculated beforehand in our DFT code, with the same PAW files. A threshold shift is the vacuum step of a blank, which is the same stack with a layer of HfO₂, less this stack's. The learned potential is poor for open 4f shells, so it melted Lu in place of Tm, and only the DFT relaxation tells the two apart. There Tm is trivalent, with its 4f electrons held in the core, so their levels are left out of the gap.", "check_against_measurements": "This method missed its check: for six elements, differences between mean shifts were 0.32 V off, where 0.25 was allowed and predicting no change gives 0.44. That supports a large change's direction, and not its size. The other quantities are unchecked. Measured with Al alone, in other stacks: +40 mV for each 10¹⁴/cm² (Suarez-Segovia et al., IEEE Electron Device Letters), and +0.12 V for 0.56 nm of its oxide (Zheng et al., IEEE Transactions on Electron Devices, 2022). No measured shift was compared for Tm.", "limits": "There is no silicon channel, gate metal or fixed charge, and the layer was put at the interface by hand. The potentials have no explicit long-range electrostatics. PET-MAD's energies favour large dipoles more than r²SCAN's do, so it probably exaggerates differences between layers. The slab's free faces can set its gap. The melt's height is fixed by an assumed volume for each oxide, which the added thickness mostly repeats.", "note": "This is one small glass. Its step scatters from glass to glass by 0.6 to 1.2 V, depending on the layer, so only the mean of many is a prediction. A state's shares are as our DFT code divides it among the atoms, and another division would give other shares.", "caution": "Some of these results are doubtful; see the notes after them.", "zero_of_the_shifts": "The blank only adds HfO₂ to HfO₂, which should shift nothing, yet its vacuum step lies 0.26 ± 0.05 V from that of the stack with no layer, for an unknown cause. So the zero of these shifts is unsure by about that much, and those from the blank were mostly more negative than the measured ones. This layer's mean shift is negative from the blank and positive from the stack with no layer, so the calculation doesn't show which way it moves a threshold.", "threshold_shift_of_all_cells_V": {"mean": -0.088, "standard_error": 0.086, "cells": 127, "mean_from_the_stack_with_no_layer": 0.173}, "r2SCAN": {"vacuum_step_hafnia_less_silica_eV": -1.0, "slab_gap_eV": 4.325, "highest_filled_state_shares": {"O": 0.95, "Si": 0.0, "Hf": 0.02, "Al": 0.02, "Tm": 0.01}, "lowest_empty_state_shares": {"O": 0.47, "Si": 0.0, "Hf": 0.5, "Al": 0.01, "Tm": 0.02}, "threshold_shift_V": -0.627, "largest_force_left_eV_per_angstrom": 0.109, "dopants": {"Al": {"effective_coordination_number": 4.13, "oxygen_bond_angstrom": 1.783, "share_of_its_oxygens_on_Si": 0.07, "share_of_its_oxygens_on_Hf": 0.87}, "Tm": {"effective_coordination_number": 5.1, "oxygen_bond_angstrom": 2.207, "share_of_its_oxygens_on_Si": 0.44, "share_of_its_oxygens_on_Hf": 0.72}}, "Si_O_Si_bridges": 43, "oxygens_on_one_Si": 10, "O_O_bonds": 0}, "structure_from_the_learned_potentials": {"cell_angstrom": [10.5, 10.5, 29.0], "elements": "O O O Si O Si Si Si O O O O O O Si O Si Si O O O O O O Si O Si O O Si Si Si O Si O O O Si Si O O O O O O O O Si O O O Si O Si O O O O O O Si O Si O Si O Si O Si O Si O O O O O O O Hf O O O O O O Hf Hf Hf O Hf O Hf O O Hf O O O O O O O O O O Hf O O Hf O O O O Hf O Hf Hf O O O O Hf O Hf O O Hf O O O Hf Hf O O Hf Hf Hf Hf O Hf Hf O O Hf Al O O O O O Tm Al Tm O Al O O Al O O Tm Tm O O", "tags": "10100011111111100111100011000101010111110011101110101110000000100111000011211211212212221111122212121121122211221111222221211221111121222221222111111111111111111111", "positions_angstrom": [[4.521, 0.01, 12.242], [4.009, 0.845, 5.843], [3.664, 8.357, 10.908], [4.506, 9.771, 5.958], [3.148, 3.468, 6.31], [2.521, 4.906, 6.906], [3.3, 4.875, 9.86], [8.877, 1.872, 9.902], [9.858, 4.496, 15.419], [9.615, 5.504, 10.683], [9.112, 0.85, 12.854], [0.782, 6.407, 12.736], [2.225, 5.695, 10.701], [6.666, 7.186, 11.275], [5.07, 1.55, 12.36], [4.399, 2.02, 8.203], [7.486, 9.611, 6.149], [3.931, 1.964, 9.757], [6.979, 4.024, 15.456], [3.271, 0.49, 10.048], [9.077, 7.416, 12.302], [7.993, 0.663, 6.008], [10.472, 0.589, 6.392], [8.596, 8.468, 5.735], [4.22, 9.847, 10.783], [7.177, 5.434, 9.481], [9.773, 7.464, 6.29], [3.448, 8.718, 5.246], [9.188, 4.302, 8.42], [0.04, 3.09, 14.808], [3.411, 1.947, 6.905], [8.539, 4.68, 9.811], [0.634, 7.739, 5.401], [10.431, 1.619, 12.324], [2.069, 1.305, 7.563], [10.429, 3.002, 13.186], [2.139, 8.611, 13.106], [7.92, 8.189, 11.423], [10.334, 6.708, 11.461], [7.93, 0.735, 10.541], [2.666, 6.396, 6.198], [0.243, 10.16, 8.788], [8.657, 8.616, 9.998], [3.016, 3.279, 10.038], [10.224, 1.597, 15.498], [9.349, 5.873, 6.218], [5.617, 9.794, 9.9], [1.261, 9.795, 13.635], [0.474, 7.83, 10.416], [8.902, 1.745, 8.286], [5.142, 2.124, 10.828], [9.834, 4.478, 6.931], [4.736, 5.452, 10.462], [7.728, 0.493, 12.134], [10.32, 1.821, 10.714], [1.863, 9.152, 7.086], [10.144, 7.732, 7.867], [6.03, 9.548, 5.376], [9.42, 3.087, 6.126], [0.948, 4.583, 7.08], [9.185, 1.55, 6.686], [3.348, 5.159, 8.264], [6.0, 6.365, 10.04], [7.209, 9.273, 7.712], [2.166, 7.961, 5.972], [4.335, 2.456, 13.424], [10.14, 8.643, 9.238], [8.206, 3.248, 10.451], [1.078, 0.036, 7.448], [4.611, 9.432, 7.555], [5.838, 8.989, 8.51], [5.655, 7.423, 8.898], [2.32, 7.922, 18.418], [0.354, 8.281, 16.27], [1.681, 4.404, 23.701], [4.124, 4.722, 16.135], [8.225, 0.638, 19.491], [4.12, 0.895, 23.751], [6.73, 7.995, 16.782], [3.851, 2.857, 19.055], [1.716, 2.658, 21.745], [6.622, 1.401, 12.865], [1.68, 0.904, 23.698], [6.932, 7.899, 23.702], [0.086, 10.422, 17.841], [5.557, 4.399, 22.228], [0.309, 4.401, 22.226], [8.225, 6.148, 23.326], [0.327, 5.638, 18.084], [7.34, 2.668, 19.622], [4.162, 1.758, 16.503], [1.52, 6.302, 19.537], [2.991, 5.248, 18.607], [4.122, 4.397, 23.752], [5.557, 0.897, 22.229], [9.37, 0.9, 23.754], [7.416, 9.423, 12.307], [1.718, 9.649, 21.744], [1.386, 2.717, 17.834], [9.373, 4.399, 23.752], [5.947, 7.832, 20.199], [0.547, 8.022, 20.127], [9.688, 2.652, 21.936], [2.988, 0.665, 19.778], [8.296, 5.186, 17.87], [8.224, 9.647, 23.327], [9.694, 9.652, 21.938], [4.44, 2.647, 21.938], [6.868, 9.558, 19.602], [8.36, 4.491, 20.159], [6.967, 6.15, 21.743], [9.692, 6.15, 21.932], [2.813, 10.221, 17.564], [4.84, 4.459, 18.186], [2.148, 6.543, 15.613], [9.807, 10.015, 15.935], [8.222, 2.649, 23.329], [4.442, 9.646, 21.936], [6.968, 9.644, 21.745], [6.932, 4.401, 23.699], [1.682, 7.898, 23.695], [4.544, 0.958, 18.352], [1.718, 6.146, 21.74], [2.837, 7.004, 12.126], [4.49, 7.774, 15.995], [4.442, 6.147, 21.936], [0.306, 0.903, 22.228], [5.818, 4.541, 19.994], [5.786, 0.896, 20.06], [9.194, 2.734, 18.547], [1.612, 9.714, 19.349], [2.032, 2.573, 19.701], [9.374, 7.898, 23.748], [5.751, 9.742, 17.929], [0.309, 7.898, 22.224], [5.56, 7.897, 22.229], [2.973, 6.146, 23.324], [2.972, 2.649, 23.327], [4.122, 7.896, 23.752], [7.162, 6.143, 19.511], [2.973, 9.646, 23.326], [6.966, 2.648, 21.746], [6.929, 0.898, 23.699], [2.48, 8.452, 16.471], [3.902, 6.269, 15.192], [6.12, 2.721, 18.047], [3.99, 6.221, 13.477], [7.79, 8.014, 18.507], [1.18, 0.656, 12.753], [1.881, 10.111, 15.138], [10.147, 7.08, 14.61], [9.761, 1.122, 18.843], [5.23, 3.063, 15.182], [0.511, 0.998, 20.079], [8.175, 5.039, 16.11], [8.088, 6.789, 15.623], [5.909, 6.219, 17.875], [9.636, 4.448, 18.871], [7.968, 9.486, 16.109], [10.246, 9.253, 14.028], [1.764, 4.728, 16.765], [2.08, 1.443, 16.228], [1.624, 3.285, 15.169], [0.651, 4.306, 20.1]]}, "structure_after_r2SCAN": {"cell_angstrom": [10.5, 10.5, 29.0], "elements": "O O O Si O Si Si Si O O O O O O Si O Si Si O O O O O O Si O Si O O Si Si Si O Si O O O Si Si O O O O O O O O Si O O O Si O Si O O O O O O Si O Si O Si O Si O Si O Si O O O O O O O Hf O O O O O O Hf Hf Hf O Hf O Hf O O Hf O O O O O O O O O O Hf O O Hf O O O O Hf O Hf Hf O O O O Hf O Hf O O Hf O O O Hf Hf O O Hf Hf Hf Hf O Hf Hf O O Hf Al O O O O O Tm Al Tm O Al O O Al O O Tm Tm O O", "tags": "10100011111111100111100011000101010111110011101110101110000000100111000011211211212212221111122212121121122211221111222221211221111121222221222111111111111111111111", "positions_angstrom": [[4.672, 0.047, 12.232], [4.009, 0.845, 5.843], [3.748, 8.436, 10.795], [4.506, 9.771, 5.958], [3.148, 3.468, 6.31], [2.521, 4.906, 6.906], [3.419, 4.922, 9.865], [8.91, 1.967, 9.878], [10.173, 4.967, 15.162], [9.826, 5.474, 10.696], [9.29, 1.205, 12.829], [0.951, 6.59, 12.699], [2.376, 5.792, 10.692], [6.677, 7.391, 11.318], [5.208, 1.596, 12.334], [4.399, 2.02, 8.203], [7.486, 9.611, 6.149], [4.012, 2.014, 9.774], [7.321, 4.565, 15.099], [3.337, 0.558, 10.089], [9.182, 7.447, 12.26], [7.993, 0.663, 6.008], [10.472, 0.589, 6.392], [8.596, 8.468, 5.735], [4.32, 9.922, 10.763], [7.389, 5.657, 9.599], [9.773, 7.464, 6.29], [3.448, 8.718, 5.246], [9.188, 4.302, 8.42], [0.371, 3.572, 14.554], [3.411, 1.947, 6.905], [8.661, 4.745, 9.849], [0.634, 7.739, 5.401], [10.602, 1.918, 12.177], [2.069, 1.305, 7.563], [10.694, 3.35, 12.945], [2.322, 8.841, 12.974], [8.019, 8.29, 11.456], [10.454, 6.754, 11.437], [8.05, 0.804, 10.58], [2.666, 6.396, 6.198], [0.243, 10.16, 8.788], [8.695, 8.667, 9.998], [3.13, 3.336, 10.1], [10.598, 2.093, 15.279], [9.349, 5.873, 6.218], [5.701, 9.853, 9.869], [1.522, 10.124, 13.407], [0.541, 7.866, 10.364], [8.902, 1.745, 8.286], [5.278, 2.13, 10.787], [9.834, 4.478, 6.931], [4.893, 5.443, 10.426], [7.93, 0.636, 12.184], [10.404, 2.017, 10.569], [1.863, 9.152, 7.086], [10.144, 7.732, 7.867], [6.03, 9.548, 5.376], [9.42, 3.087, 6.126], [0.948, 4.583, 7.08], [9.185, 1.55, 6.686], [3.348, 5.159, 8.264], [6.102, 6.466, 10.096], [7.209, 9.273, 7.712], [2.166, 7.961, 5.972], [4.456, 2.549, 13.346], [10.156, 8.659, 9.223], [8.217, 3.327, 10.462], [1.078, 0.036, 7.448], [4.611, 9.432, 7.555], [5.838, 8.989, 8.51], [5.655, 7.423, 8.898], [2.795, 8.485, 18.158], [0.759, 8.796, 16.087], [2.16, 5.033, 23.404], [4.513, 5.213, 15.903], [8.69, 1.236, 19.143], [4.599, 1.524, 23.454], [7.083, 8.543, 16.525], [4.313, 3.427, 18.783], [2.196, 3.286, 21.447], [6.753, 1.491, 12.883], [2.159, 1.532, 23.4], [7.412, 8.527, 23.404], [0.544, 11.005, 17.564], [6.037, 5.027, 21.93], [0.789, 5.029, 21.928], [8.705, 6.776, 23.028], [0.748, 6.212, 17.779], [7.79, 3.277, 19.314], [4.561, 2.323, 16.255], [1.949, 6.896, 19.238], [3.4, 5.783, 18.356], [4.602, 5.026, 23.454], [6.037, 1.525, 21.931], [9.85, 1.528, 23.456], [7.702, 9.552, 12.405], [2.198, 10.277, 21.446], [1.841, 3.22, 17.535], [9.853, 5.028, 23.454], [6.387, 8.452, 19.906], [0.997, 8.638, 19.828], [10.168, 3.28, 21.638], [3.435, 1.257, 19.474], [8.672, 5.713, 17.592], [8.703, 10.275, 23.03], [10.173, 10.281, 21.64], [4.92, 3.275, 21.641], [7.34, 10.16, 19.3], [8.828, 5.128, 19.902], [7.447, 6.778, 21.445], [10.171, 6.778, 21.635], [3.243, 10.76, 17.254], [5.277, 5.026, 17.921], [2.58, 7.049, 15.406], [10.187, 10.523, 15.71], [8.702, 3.277, 23.031], [4.922, 10.274, 21.638], [7.448, 10.272, 21.447], [7.412, 5.03, 23.401], [2.161, 8.526, 23.398], [4.973, 1.522, 18.078], [2.198, 6.774, 21.442], [2.958, 7.151, 12.07], [4.915, 8.292, 15.71], [4.922, 6.775, 21.638], [0.786, 1.531, 21.931], [6.276, 5.13, 19.71], [6.262, 1.515, 19.757], [9.652, 3.348, 18.27], [2.058, 10.308, 19.048], [2.482, 3.183, 19.405], [9.853, 8.526, 23.45], [6.174, 10.311, 17.654], [0.789, 8.527, 21.926], [6.04, 8.525, 21.931], [3.453, 6.775, 23.026], [3.452, 3.277, 23.029], [4.602, 8.525, 23.454], [7.6, 6.745, 19.24], [3.453, 10.274, 23.028], [7.445, 3.276, 21.448], [7.409, 1.526, 23.401], [2.869, 8.967, 16.205], [4.324, 6.764, 14.986], [6.575, 3.331, 17.738], [4.312, 6.495, 13.291], [8.224, 8.581, 18.229], [1.381, 0.953, 12.49], [2.211, 10.568, 14.84], [10.454, 7.504, 14.518], [10.236, 1.742, 18.532], [5.578, 3.555, 14.856], [0.971, 1.613, 19.783], [8.496, 5.53, 15.85], [8.421, 7.288, 15.402], [6.317, 6.804, 17.599], [10.061, 5.06, 18.593], [8.354, 10.023, 15.864], [10.509, 9.627, 13.832], [2.184, 5.21, 16.503], [2.499, 1.931, 15.895], [1.959, 3.808, 14.866], [1.093, 4.91, 19.803]]}, "notes_on_the_results": {"known_limit": "Where our DFT code holds a lanthanide's 4f shell in the core, it uses pslibrary's PAW files with an added f projector. That projector was set by agreement with VASP, so a repeat in VASP isn't wholly independent. "}, "run_times": ["melt and quench of 2 cells with the learned potential PET-MAD, 64 runs (164 atoms): 3,037 to 5,929 s each on 4 vCPUs (AMD EPYC, Intel Xeon).", "r²SCAN relaxation in our DFT code, 127 runs (164 atoms): 94 to 840 s each on 16 vCPUs (AMD EPYC, Intel Xeon).", "HSE06 single point in our DFT code, 4 runs (164 atoms): 530 to 1,198 s each on 16 vCPUs (AMD EPYC, Intel Xeon)."]}